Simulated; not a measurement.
{"formula": "MgCdGeCl6", "space_group": "P4_2nm", "property": "band gap", "method": {"name": "HSE06, without phonons or spin–orbit coupling, but for the values that name the coupling", "program": "dft"}, "notes": ["HSE06's band edges were sought on its k-mesh, at points where the ground state's bands lie at or near their edges, and where its own levels pointed to a narrower gap. So a place that symmetry doesn't fix is usually taken from those bands, and is only rough.", "Coordinates of k are in the reciprocal axes of the conventional cell."], "values": {"band_gap_eV": 4.26, "gap_type": "indirect", "valence_top_at": "R", "conduction_bottom_at": "near k = (0.27, 0.27, 0)", "least_direct_gap_eV": 4.29, "least_direct_gap_at": "near k = (0.25, 0.25, 0.5)", "band_gap_with_spin_orbit_eV": 4.23}, "structure": {"cell": {"a": 6.116, "c": 11.626}, "sites": [["Mg", "2a", 0, 0, 0], ["Cd", "2a", 0, 0, 0.3342], ["Ge", "2a", 0, 0, 0.6677], ["Cl", "4c", 0.1923, 0.1923, 0.1608], ["Cl", "4c", 0.1944, 0.1944, 0.8412], ["Cl", "4c", 0.2079, 0.2079, 0.4974]], "relaxed_in": "r²SCAN+rVV10", "starting_structure": "a calculated one from the Alexandria database"}, "ground_state": {"method": "r²SCAN+rVV10", "program": "dft", "energy_above_hull_meV_per_atom": 55, "band_gap_eV": 3.62, "magnetic_order": "none"}, "notes_on_the_results": {"notes": ["The gap with spin–orbit coupling is HSE06's, less the 0.03 eV that the coupling takes from the gap in r²SCAN on this structure."], "on_the_method": {"known_error": "In our tests on ten ionic halides to which it gave 4 to 6 eV, HSE06 was 1.1 to 2.6 eV narrower than the measured band gap."}}, "run_times": {"this_property": ["HSE06 single point with band energies (18 atoms, 18 k-points, bands at 7 k-points): 28 s on 16 vCPUs (Intel Xeon).", "r²SCAN single point, 2 runs (18 atoms): 19 s (32 k-points) and 36 s (100 k-points) on 4 vCPUs (Intel Xeon).", "r²SCAN single point with band energies, 2 runs (18 atoms, 32 k-points): 6 s (bands at 31 k-points) and 12 s (bands at 26 k-points) on 16 vCPUs.", "r²SCAN single point with band energies (18 atoms, 32 k-points, bands at 8 k-points): 26 s on 4 vCPUs (Intel Xeon).", "r²SCAN+SOC single point with band energies (18 atoms, 32 k-points, with a search for the band edges over many further k-points): 3.2 min on 16 vCPUs (Intel Xeon).", "Together these used 69 vCPU-minutes.", "Of these, the runs added for a study of the band edges with spin–orbit coupling (methods run: r²SCAN, r²SCAN+SOC) used 61 vCPU-minutes.", "A calculation may also rest on runs that weren't added for it."]}}